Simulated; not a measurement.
{"formula": "Ca2Pd3Ge", "space_group": "R-3m", "property": "Seebeck coefficient against doping and temperature", "of": {"carriers": "holes"}, "method": {"name": "Boltzmann equation at a constant relaxation time, on HSE06's bands with spin–orbit coupling, as our own script fitted them to its levels and r²SCAN's", "program": "The DFT code and BoltzTraP2 26.3.1", "known_error": "In our tests on five undoped semimetals at 300 K, it had the wrong sign in two, and missed the measured coefficients by 8 to 79 μV/K, while it gave another, Fe₂VAl, a false gap of about 1 eV. In later tests with the DFT code on ScAs and WSi₂, whose bands overlap by over 1 eV, it had the right signs, and missed their small coefficients by up to 7 μV/K. Our only test on a doped crystal whose bands overlap by over 0.1 eV in r²SCAN was Cu₃SbSe₄, which is really a semiconductor, and there it missed measured coefficients by up to 370 μV/K."}, "notes": ["Each mass is that of one parabolic band with as many holes and the same conductivity or Seebeck coefficient. Those are of the holes alone, and count the undoped crystal's own among them.", "The values without an axis are for grains of all orientations side by side.", "While one sign of carrier conducts, the coefficient depends on how the relaxation time changes with energy, and not on its length. The second set of values has scattering in proportion to the density of states, which in doped crystals missed measurements by more, nearly always falling short, and sometimes had the wrong sign. Among undoped semimetals it had the measured sign in CoSi, NbP, NbAs, TaAs and ScAs, but on r²SCAN's bands not in Fe₂VAl.", "Doping only moves the Fermi level in the static crystal's bands, which is crude at 10²¹ per cm³. Phonon drag and polarons are left out, and whether the crystal can be so doped or so heated isn't calculated."], "caution": "Some of these results are doubtful; see the notes after them.", "values": {"seebeck_coefficient_microvolt_per_K": null}, "structure": {"cell": {"a": 5.614, "c": 12.318}, "sites": [["Ca", "6c", 0, 0, 0.3716], ["Pd", "9d", 0.5, 0, 0.5], ["Ge", "3a", 0, 0, 0]], "relaxed_in": "r²SCAN", "starting_structure": "a calculated one from the Materials Project"}, "ground_state": {"method": "r²SCAN", "program": "dft", "energy_above_hull_meV_per_atom": 0, "magnetic_order": "none"}, "notes_on_the_results": {"notes": ["The interpolation misses further points by about 13 meV, which is more than our check allows. So the figures are only a guide, and aren't counted as this crystal's values.", "The bands are r²SCAN's, corrected by a fit to HSE06's own levels at 56 k-points. Near the edges the fit misses a point that is left out of it by about 18 meV, on average.", "The bands have an overlap of 1.36 eV, against an overlap of 1.32 eV in r²SCAN with spin–orbit coupling. A narrow gap or an overlap can change much with the method, and these results with it.", "Within 0.3 eV of their top, the valence bands have maxima at the zone-boundary point k = (0, 0, 1.5) (one valley). Here k is in the reciprocal axes of the conventional cell. Valleys with a barrier of under 15 meV between them count as one.", "BoltzTraP2 interpolated the bands from 807 k-points that symmetry leaves distinct, and misses further points in and around the overlap by about 13 meV.", "If the real crystal has a gap, even HSE06 may leave it too narrow or closed, since the structure was relaxed without one, which can move the bonds that set it.", "The undoped crystal's own electrons and holes change the coefficient by 10 μV/K or more up to 10²¹ per cm³ at 300 K, up to 10²¹ at 600 K and up to 10²¹ at 900 K, and the second set's often at heavier doping and lower temperature too. Those values, of which some even have their sign reversed, hang on the overlap, and on giving electrons and holes the same relaxation time.", "The undoped values hang on the overlap, and the coefficient above all on the assumption that electrons and holes have the same relaxation time. At 300, 600 and 900 K the two sets disagree even in its sign, so the bands alone don't settle it.", "No doping that was calculated gives the coefficient the carriers' own sign, so they have no power factor."]}, "run_times": {"this_property": ["r²SCAN+SOC single point with band energies, 11 runs (6 atoms, 8×8×8 k-mesh): from 9 s (bands at 10 k-points) to 29 s (bands at 130 k-points) on 16 vCPUs (AMD EPYC), summing to 3.4 min.", "Gaussian-process model of a hybrid's correction to the bands, 4 runs: 1 to 2 s each on 4 vCPUs (Intel Xeon), summing to 5 s.", "HSE06+SOC single point with band energies, 3 runs (6 atoms, 50 k-points, light settings): from 3.2 min (bands at 14 k-points) to 4.8 min (bands at 18 k-points) on 16 vCPUs (AMD EPYC), summing to 12 min.", "BoltzTraP2, band interpolation and Boltzmann transport (6 atoms, 8 bands, 807 irreducible k-points): 41 s on 4 vCPUs (Intel Xeon).", "BoltzTraP2, band interpolation and search for valleys (6 atoms, 8 bands, 807 irreducible k-points): 29 s on 4 vCPUs (Intel Xeon).", "Together these used 4.2 vCPU-hours."]}}